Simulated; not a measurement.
{"formula": "Ca2NiIrZn", "space_group": "Imm2", "property": "Bader charges", "method": {"name": "r²SCAN, with Bader's analysis of the density", "program": "our DFT code", "known_error": "In our tests on over 100 crystals, our DFT code's and VASP's mean charges of an element differed by 0.01 e in the median, and by about 0.3 e at most, in perchlorates, where our DFT code's match a calculation with all the electrons."}, "notes": ["A Bader charge is not an oxidation state: in a salt it's usually smaller, and in an alloy it also counts how the atoms share the space.", "Our own script averages the atoms' charges, and gives any maximum of the density on a bond between two like atoms of a non-metal or metalloid to those atoms.", "Electrons between the atoms, as in an electride, count as an atom's unless the density has a maximum there.", "The values leave out spin–orbit coupling."], "structure": {"cell": {"a": 4.161, "b": 8.76, "c": 5.346}, "sites": [["Ca", "4d", 0, 0.2997, 0], ["Ni", "2a", 0, 0, 0.2635], ["Ir", "2a", 0, 0, 0.7241], ["Zn", "2b", 0, 0.5, 0.4985]], "relaxed_in": "r²SCAN", "starting_structure": "a calculated one from the Open Quantum Materials Database"}, "values": {"mean_charges_e": {"Ca": 1.31, "Ni": -0.75, "Ir": -1.68, "Zn": -0.19}, "mean_basin_volumes_Å3": {"Ca": 13.9, "Ni": 20.4, "Ir": 29.8, "Zn": 19.3}}, "ground_state": {"method": "r²SCAN", "program": "our DFT code", "energy_above_hull_meV_per_atom": 1, "magnetic_order": "none"}, "run_times": {"this_property": ["Our DFT code, r²SCAN single point with Bader charges (5 atoms, 864 k-points): 45 s on 4 vCPUs (AMD EPYC)."]}}